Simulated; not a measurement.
{"formula": "C24H42As2Br2Pd", "space_group": "P-1", "property": "band gap under pressure", "method": {"name": "r²SCAN+rVV10, from cells of slightly less and more volume with the shape and atoms relaxed, at 0 K", "program": "dft", "known_error": "In our tests of r²SCAN on nine mostly stiff crystals without moments, the gap's dE/d ln V was on average 1.0 eV from the measured one and its dE/dP 7 meV per GPa, though a soft crystal's error per GPa can be many times that."}, "notes": ["Its molecules, chains or layers are only weakly bound to one another, so the modulus, and any slope per GPa, is rough.", "The remaining notes are on the crystal's structure and ground state.", "In a crystal of molecules, the gap in r²SCAN+rVV10 was typically 35 to 45% narrower than by G₀W₀ in our tests."], "caution": "Some of these results are doubtful; see the notes after them.", "values": {"gap_slope_with_pressure_meV_per_GPa": 23.0, "gap_slope_with_log_volume_eV": -0.26, "least_direct_gap_slope_with_log_volume_eV": -0.93, "hydrostatic_bulk_modulus_GPa": 11.4}, "structure": {"cell": {"a": 8.825, "b": 9.1, "c": 9.295, "alpha": 110.09, "beta": 103.93, "gamma": 95.47}, "sites": [["Pd", "1a", 0, 0, 0], ["C", "2i", 0.0864, 0.7472, 0.6178], ["C", "2i", 0.1343, 0.1938, 0.7364], ["C", "2i", 0.1622, 0.4667, 0.1507], ["C", "2i", 0.2491, 0.8422, 0.6547], ["C", "2i", 0.2498, 0.4701, 0.7857], ["C", "2i", 0.2597, 0.3159, 0.7361], ["C", "2i", 0.2831, 0.3781, 0.2061], ["C", "2i", 0.3233, 0.8328, 0.5434], ["C", "2i", 0.3269, 0.9509, 0.825], ["C", "2i", 0.3247, 0.3822, 0.3554], ["C", "2i", 0.3567, 0.2829, 0.0849], ["C", "2i", 0.3944, 0.2581, 0.676], ["As", "2i", 0.1985, 0.1084, 0.9066], ["H", "2i", -0.0019, 0.824, 0.6337], ["H", "2i", 0.045, 0.6594, 0.4953], ["H", "2i", 0.0271, 0.2393, 0.7523], ["H", "2i", 0.0638, 0.3856, 0.0479], ["H", "2i", 0.0849, 0.6857, 0.7002], ["H", "2i", 0.101, 0.0878, 0.6253], ["H", "2i", 0.1118, 0.5275, 0.246], ["H", "2i", 0.1531, 0.512, 0.8306], ["H", "2i", 0.2145, 0.5556, 0.1125], ["H", "2i", 0.2697, 0.7541, 0.4193], ["H", "2i", 0.2722, 0.451, 0.4447], ["H", "2i", 0.3382, 0.558, 0.7807], ["H", "2i", 0.3491, 0.1634, 0.5566], ["H", "2i", 0.3346, 0.8863, 0.9056], ["H", "2i", 0.4132, 0.3174, 0.3923], ["H", "2i", 0.4406, 0.9042, 0.5741], ["H", "2i", 0.4096, 0.3554, 0.03], ["H", "2i", 0.4456, 0.0138, 0.8421], ["H", "2i", 0.4458, 0.226, 0.1372], ["H", "2i", 0.466, 0.2067, 0.7532], ["H", "2i", 0.473, 0.3549, 0.6707], ["Br", "2i", 0.2136, 0.9205, 0.1636]], "relaxed_in": "r²SCAN+rVV10", "starting_structure": "a measured one from the Crystallography Open Database"}, "ground_state": {"method": "r²SCAN+rVV10", "program": "dft", "energy_above_hull_meV_per_atom": 127, "band_gap_eV": 2.26, "magnetic_order": "none"}, "notes_on_the_results": {"notes": ["With 2% less and more volume (steps of 0.02 in ln V), and the shape and atoms relaxed, the pressure changes by +0.25 and −0.21 GPa, which is a bulk modulus of 11.4 GPa. Each 1% of volume changes a by 0.13%, b by 0.41% and c by 0.32%, and the angles too.", "The r²SCAN+rVV10 gap changes by +5 meV when squeezed and by −5 meV when stretched, so dE/d ln V is −0.26 eV and dE/dP is 23.0 meV per GPa.", "The least direct gap changes by +20 meV when squeezed and by −17 meV when stretched, so its dE/d ln V is −0.93 eV and its dE/dP is 81.2 meV per GPa.", "A slope of under 1 eV in the volume is within the method's error, so even its sign is unsure.", "The remaining notes are on the crystal's structure and ground state.", "Its volume ends 7% smaller than in the measured structure from which it began. The calculation leaves out thermal and zero-point expansion."]}, "run_times": {"this_property": ["r²SCAN+rVV10 relaxation in a fixed cell, 11 runs (71 atoms, 64 k-points): from 40 s (1 step) to 3.7 min (10 steps) on 16 vCPUs, summing to 27 min.", "r²SCAN+rVV10 single point with band energies, 3 runs (71 atoms, 18 k-points): from 22 s (bands at 55 k-points) to 42 s (bands at 64 k-points) on 16 vCPUs (Intel Xeon), summing to 91 s.", "Together these used 7.5 vCPU-hours."]}}